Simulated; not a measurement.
{"formula": "Fr2UF7", "space_group": "C2/c", "property": "refractive index and optical absorption", "method": {"name": "r²SCAN+U by independent particles, moved to HSE06's gap, without excitons, local fields, phonons or spin–orbit coupling", "program": "dft", "known_error": "We have no test on magnets, and in our tests on 54 other crystals with direct gaps over 1.2 eV, it missed the refractive index measured below the gap by 3% on average."}, "notes": ["In a magnet one shift for all transitions is crude, and those within an ion's own shell, which colour many such crystals, are missing. With uranium, spin–orbit coupling could lower the edge by anything from almost nothing to about 1.2 eV, and no value from this spectrum is corrected for that. If p, d or f levels of uranium form a band edge, spin–orbit coupling mixes them, which can brighten a weak or forbidden transition, though not one that parity forbids, and can shrink the spread between polarisations. r²SCAN+U misplaces the f levels of uranium, so the transitions from or to them are unreliable.", "Spin–orbit coupling, which is left out, splits a partly filled f shell, and may change the gap and this spectrum markedly.", "The onsets share the error of HSE06's gap. We have no test on such magnets, and in our tests on four magnetic dioxides of actinides HSE06 missed the measured gap by 0.3 eV on average.", "Coordinates of k are in the reciprocal axes of the conventional cell.", "The remaining notes are on the crystal's structure and ground state.", "Nearly all the compounds of Fr from which the hull is built are copies of like elements' compounds, so a missing competing phase is likelier than usual.", "The ground state's moments on uranium are the spins alone, without the orbital moments that spin–orbit coupling brings. The real moments on uranium, and their order, may be quite different, or they may vanish.", "In our tests on UO₂, CeO₂ and CeF₃, the gap in r²SCAN+U was about 1 to 3 eV too narrow (against the measured gaps in Chen and Kaltsoyannis, J. Phys. Chem. C 126, 11426, 2022; Lukens et al., Chemical Science, 2023; and Itoh et al., Journal of Luminescence, 2009).", "With spin–orbit coupling a gap in r²SCAN+U is usually too narrow, so it needn't be nearer the real one than the gap without.", "r²SCAN+U can choose the wrong magnetic order, or give one to a crystal that really has none."], "caution": "The crystal's structure or ground state is in some doubt; see the notes after the results.", "structure": {"cell": {"a": 14.512, "b": 7.438, "c": 8.355, "beta": 121.53}, "sites": [["Fr", "8f", 0.17, 0.0123, 0.1286], ["U", "4e", 0, 0.4612, 0.25], ["F", "4e", 0, 0.1605, 0.25], ["F", "8f", 0.0668, 0.3814, 0.0774], ["F", "8f", 0.1059, 0.3143, 0.7988], ["F", "8f", 0.1576, 0.3697, 0.465]], "relaxed_in": "r²SCAN+U (U = 1 eV on uranium)", "starting_structure": "a guess, made by putting other elements into another crystal's structure, with its cell estimated from like compounds, by learned potentials and a fit to DFT's volumes"}, "values": {"refractive_index_at_long_wavelengths": 1.63, "electronic_permittivity": 2.65, "refractive_index_at_589_nm": 1.65, "refractive_index_at_589_nm_by_polarisation": {"at 10° from c": 1.62, "along b": 1.65, "at 21° from a": 1.66}, "birefringence_at_long_wavelengths": 0.034, "birefringence_at_589_nm": 0.037, "abbe_number": 49, "onset_of_direct_absorption_at_1_per_μm_eV": 5.23, "onset_above_band_gap_eV": 1.75, "onset_of_direct_absorption_at_10_per_μm_eV": 5.8, "direct_absorption_at_589_nm_per_μm": 0, "efficiency_of_an_ideal_solar_cell_0.5_μm_thick_by_direct_absorption_percent": 0.1}, "ground_state": {"method": "r²SCAN+U", "program": "dft", "energy_above_hull_meV_per_atom": 0, "magnetic_order": "antiferromagnetic", "kind_of_order_is_decided_in_this_method": false}, "notes_on_the_results": {"notes": ["Every transition is moved up by 1.69 eV, which makes the least direct gap 3.49 eV, as in HSE06. That is also its band gap.", "The transition across r²SCAN+U's least direct gap, at the zone-boundary point k = (1, 0, 0), is forbidden or nearly so: its Kane energy 2|p|²/m is under 0.01 eV. No transition at that point up to 3.0 eV higher has a mean Kane energy of 1 eV.", "Direct absorption that is under 1 per μm, but can still matter in a thick piece, begins at the least direct gap of 3.49 eV.", "Some polarisation reaches 1 per μm at 3.83 eV, and each has done so by 4.67 eV. But they don't all reach it at once until 5.57 eV.", "Up to 10 eV, the mean ε₂, smoothed by 0.1 eV, has peaks of 1.9 at 6.6 eV and 0.95 at 8.5 eV.", "The remaining notes are on the crystal's structure and ground state.", "The magnetic order is undecided, since the lowest states are too close to rank with confidence."]}, "run_times": {"this_property": ["HSE06 single point with band energies, 2 runs (20 atoms, 12 k-points, bands at 6 k-points, spin-polarised): 11 to 13 min each on 32 vCPUs (Intel Xeon).", "PBEsol+U single point, 2 runs (20 atoms, 8 k-points, spin-polarised): 38 to 63 s each on 4 vCPUs (Intel Xeon).", "PBEsol+U search for the lowest filling of the orbitals (20 atoms, 8 k-points, spin-polarised, light settings): 2.0 min on 4 vCPUs (Intel Xeon).", "r²SCAN+U single point with independent-particle optics, 2 runs (20 atoms, 120 k-points, spin-polarised): 5.0 min (1 k-point for the optics, 56 empty bands) and 57 min (99 empty bands, k·p interpolation between the k-points) on 16 vCPUs (Intel Xeon).", "Together these used 29 vCPU-hours."]}}